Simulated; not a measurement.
{"formula": "Li2Hg2TeO6", "space_group": "C2/m", "property": "electric field gradients and quadrupole couplings", "method": {"name": "r²SCAN", "program": "dft", "known_error": "These runs use's own PAW data, which differ from the ground state's."}, "notes": ["The gradients are for atoms at rest. Vzz is the tensor's principal value of largest size. A coupling is the size of eQVzz/h, for the isotope's tabulated quadrupole moment Q (Stone, IAEA, INDC(NDS)-0833, 2021). A site's number counts its element's sites in the structure's order.", "Spin–orbit coupling is left out, which can move the gradients at and beside Hg and Te. In our tests it moved some heavy elements' by next to nothing, and Bi's in Bi₂Se₃ by over half.", "We haven't compared a gradient at Hg with measurement, so the known error doesn't cover it.", "The remaining notes are on the crystal's structure and ground state.", "The gap in r²SCAN is typically 20 to 30% too narrow, by our tests."], "caution": "Some of these results are doubtful; see the notes after them.", "structure": {"cell": {"a": 5.463, "b": 9.211, "c": 5.817, "beta": 94.27}, "sites": [["Li", "4g", 0, 0.3456, 0], ["Hg", "4h", 0, 0.1661, 0.5], ["Te", "2a", 0, 0, 0], ["O", "4i", 0.2796, 0, 0.8325], ["O", "8j", 0.154, 0.1576, 0.1937]], "relaxed_in": "r²SCAN", "starting_structure": "a calculated one from the Alexandria database"}, "values": {"sites": {"Li": {"Vzz_1e21_V_per_m2": 0.132, "asymmetry": 0.02, "isotope": "7Li", "quadrupole_coupling_size_MHz": 0.128, "highest_NQR_line_MHz": 0.064}, "Hg": {"Vzz_1e21_V_per_m2": -62.3, "asymmetry": 0.2, "Vzz_axis": "towards a neighbouring O", "isotope": "201Hg", "quadrupole_coupling_size_MHz": 583, "highest_NQR_line_MHz": 293}, "Te": {"Vzz_1e21_V_per_m2": -23.0, "asymmetry": 0.04}, "O1": {"Vzz_1e21_V_per_m2": 13.2, "asymmetry": 0.12, "isotope": "17O", "quadrupole_coupling_size_MHz": 8.14, "highest_NQR_line_MHz": 2.44}, "O2": {"Vzz_1e21_V_per_m2": -11.6, "asymmetry": 0.95, "isotope": "17O", "quadrupole_coupling_size_MHz": 7.21, "highest_NQR_line_MHz": 1.92}}}, "ground_state": {"method": "r²SCAN", "program": "dft", "energy_above_hull_meV_per_atom": 37, "magnetic_order": "none"}, "notes_on_the_results": {"notes": ["Where the asymmetry is near 1, Vzz's sign and axis say little."]}, "run_times": {"this_property": ["r²SCAN single point with electric field gradients (11 atoms, 288 k-points): 38 s on 4 vCPUs (Intel Xeon)."]}}